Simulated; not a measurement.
{"formula": "ZnSnSi2O6", "space_group": "C2/c", "property": "band gap under pressure", "method": {"name": "r²SCAN, from cells of slightly less and more volume with the shape and atoms relaxed, at 0 K", "program": "dft", "known_error": "In our tests of r²SCAN on nine mostly stiff crystals without moments, the gap's dE/d ln V was on average 1.0 eV from the measured one and its dE/dP 7 meV per GPa, though a soft crystal's error per GPa can be many times that."}, "notes": ["The slopes leave out spin–orbit coupling, which can change them.", "The remaining notes are on the crystal's structure and ground state.", "The gap in r²SCAN is typically 20 to 30% too narrow, by our tests."], "caution": "Some of these results are doubtful; see the notes after them.", "values": {"gap_slope_with_pressure_meV_per_GPa": null, "gap_slope_with_log_volume_eV": null, "least_direct_gap_slope_with_log_volume_eV": null, "hydrostatic_bulk_modulus_GPa": 66.9}, "structure": {"cell": {"a": 10.816, "b": 9.629, "c": 5.438, "beta": 110.21}, "sites": [["Zn", "4e", 0, 0.2132, 0.25], ["Sn", "4e", 0, 0.6498, 0.25], ["Si", "8f", 0.2285, 0.0944, 0.7193], ["O", "8f", 0.0905, 0.1812, 0.6179], ["O", "8f", 0.1441, 0.3071, 0.1671], ["O", "8f", 0.2278, 0.0084, 0.4586]], "relaxed_in": "r²SCAN", "starting_structure": "a calculated one from the Alexandria database"}, "ground_state": {"method": "r²SCAN", "program": "dft", "energy_above_hull_meV_per_atom": 86, "band_gap_eV": 3.61, "band_gap_with_spin_orbit_eV": 3.59, "magnetic_order": "none"}, "notes_on_the_results": {"notes": ["With 2% less and more volume (steps of 0.02 in ln V), and the shape and atoms relaxed, the pressure changes by +1.36 and −1.31 GPa, which is a bulk modulus of 66.9 GPa. Each 1% of volume changes a by 0.03%, b by 0.82% and c by 0.18%, and the angles too.", "The r²SCAN gap changes by −4 meV when squeezed and by +14 meV when stretched. Those make no single slope. The squeezed side alone gives a dE/d ln V of 0.18 eV and the stretched side 0.71, and neither counts as a result.", "The least direct gap changes by −8 meV when squeezed and by +17 meV when stretched. Those make no single slope. The squeezed side alone gives a dE/d ln V of 0.41 eV and the stretched side 0.86, and neither counts as a result."]}, "run_times": {"this_property": ["r²SCAN relaxation in a fixed cell, 7 runs (20 atoms, 144 k-points): from 16 s (6 steps) to 24 s (7 steps) on 16 vCPUs (AMD EPYC), summing to 2.2 min.", "r²SCAN single point with band energies, 3 runs (20 atoms, 40 k-points, bands at 62 k-points): 9 to 11 s each on 16 vCPUs (AMD EPYC), summing to 29 s.", "Together these used 44 vCPU-minutes."]}}